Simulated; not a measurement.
{"formula": "La2TiRh4As3", "space_group": "P-4m2", "property": "plasma frequency and Fermi velocity", "method": {"name": "r²SCAN", "program": "The DFT code and BoltzTraP2 26.3.1", "known_error": "In our tests on 28 metals, its plasma frequencies missed the measured ones by 13% in the median and were mostly too high, most of all in the magnets Fe and FeSn, at 1.7 and 2.6 times the measured."}, "notes": ["BoltzTraP2 interpolated the bands from 276 irreducible k-points. The sums over the Fermi surface are at 300 K, without spin–orbit coupling. The plasma frequency is Drude's, unscreened. All electrons are taken to have one mean free path λ, which isn't calculated. Correlations that make electrons heavier are left out."], "structure": {"cell": {"a": 4.164, "c": 10.68}, "sites": [["La", "2g", 0, 0.5, 0.257], ["Ti", "1a", 0, 0, 0], ["Rh", "1c", 0.5, 0.5, 0.5], ["Rh", "1d", 0, 0, 0.5], ["Rh", "2g", 0, 0.5, 0.8666], ["As", "1b", 0.5, 0.5, 0], ["As", "2g", 0, 0.5, 0.6345]], "relaxed_in": "r²SCAN", "starting_structure": "a calculated one from the Alexandria database"}, "values": {"plasma_frequency_eV": 1.87, "rms_fermi_velocity_1e5_m_per_s": 1.94, "resistivity_times_mean_free_path_1e-16_ohm_m2": 31.8, "lowest_plasma_frequency_eV": 1.82, "highest_plasma_frequency_eV": 1.89, "resistivity_times_mean_free_path_along_best_axis_1e-16_ohm_m2": 30.5, "resistivity_times_mean_free_path_along_worst_axis_1e-16_ohm_m2": 34.7}, "ground_state": {"method": "r²SCAN", "program": "dft", "energy_above_hull_meV_per_atom": 100, "magnetic_order": "none"}, "notes_on_the_results": {"notes": ["The plasma frequency is 1.89 eV in the ab plane and 1.82 along c, with a root mean square of 1.87. On their own k-mesh, these sums have 0.66 states per eV and atom at the Fermi level.", "The resistivity times λ is 30.5 × 10⁻¹⁶ Ω m² in the ab plane and 34.7 along c, with a harmonic mean of 31.8."]}, "run_times": {"this_property": ["r²SCAN single point with band energies (10 atoms, 256 k-points, bands at 50 k-points): 38 s on 4 vCPUs (Intel Xeon).", "r²SCAN single point with band energies, 4 runs (10 atoms, 256 k-points): from 21 s (bands at 126 k-points) to 58 s (bands at 320 k-points) on 16 vCPUs (Intel Xeon), summing to 2.8 min.", "BoltzTraP2, band interpolation and Boltzmann transport, 3 runs (10 atoms, 7 bands): from 3 s (126 irreducible k-points) to 4 s (276 irreducible k-points) on 4 vCPUs (AMD EPYC), summing to 11 s.", "Together these used 48 vCPU-minutes."]}}